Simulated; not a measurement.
{"formula": "Yb(OH)2Cl", "space_group": "Pnma", "property": "dielectric response", "method": {"name": "r²SCAN+rVV10 finite displacements for the vibrations and the Born charges, by forces and Berry phases, and HSE06 perturbation theory for the electronic permittivity, at 0 K, in its magnetic order", "program": "dft", "known_error": "In our tests of this method on magnetic insulators in which HSE06 gave a value, most of them with a U, the electronic permittivity was typically 5% from the measured one (12 crystals, whose mean errors reached 10%), and the static one typically 7% (15, many measured at room temperature, whose mean errors reached 21%), but no tested crystal was molecular or hydrogen-bonded or was made of layers or chains."}, "notes": ["Perturbation theory here doesn't take r²SCAN with spin, so the electronic permittivity is HSE06's, on the same structure.", "Harmonic stretches of bonds to H lie several per cent above the real ones.", "Any group that turns in the real crystal, and would add to the static permittivity, is held here in one orientation.", "The indices and the reflectance, at normal incidence, hold well below the gap and above the vibrations, and the polarisability is by Clausius and Mossotti's relation. A single permittivity is a mean over directions, and the single index and the reflectance follow from the mean electronic permittivity. The principal indices are listed lowest first, and the birefringence is their spread.", "Tensors have x along a and y in the plane of a and b, and a Born tensor is that of the atom at its site's listed position, with a row for each direction of the field. An element's sites are numbered in the structure's order.", "The listed frequencies are harmonic, at Γ and transverse, with each degenerate set given once. Stability away from Γ wasn't calculated.", "The values leave out spin–orbit coupling.", "The remaining notes are on the crystal's structure and ground state.", "r²SCAN binds trivalent Yb too weakly, by about 0.6 eV for each Yb atom beyond its usual error, and divalent YbCl₂ by 0.4, in our tests against measurement. It also puts Yb's filled 4f levels too high, which narrows the gap of a compound of divalent Yb or closes it.", "Beside the open 4f shell of trivalent Ce, Eu or Yb, the gap in r²SCAN+rVV10 usually opens at the 4f levels, and was 4 to 8 times too narrow in our tests on five oxides.", "r²SCAN+rVV10 can choose the wrong magnetic order, or give one to a crystal that really has none."], "caution": "Some of these results are doubtful; see the notes after them.", "values": {"static_permittivity": 10.2, "electronic_permittivity": 3.29, "ionic_permittivity": 6.88, "refractive_index": 1.81, "principal_refractive_indices": [1.78, 1.824, 1.839], "birefringence": 0.059, "reflectance_below_the_gap": 0.084, "electronic_polarisability_Å3_per_formula_unit": 7.0, "static_permittivity_tensor": [[7.26, 0, 0], [0, 13.7, 0], [0, 0, 9.57]], "electronic_permittivity_tensor": [[3.33, 0, 0], [0, 3.38, 0], [0, 0, 3.17]], "born_charges_e": [{"site": "Yb", "mean": 3.7, "tensor": [[3.18, 0, -0.17], [0, 4.21, 0], [0.11, 0, 3.73]]}, {"site": "O1", "mean": -1.68, "tensor": [[-1.41, 0, -0.16], [0, -1.93, 0], [-0.39, 0, -1.7]]}, {"site": "O2", "mean": -1.74, "tensor": [[-1.55, 0, -0.22], [0, -1.78, 0], [-0.14, 0, -1.88]]}, {"site": "H1", "mean": 0.52, "tensor": [[0.71, 0, -0.16], [0, 0.39, 0], [-0.06, 0, 0.45]]}, {"site": "H2", "mean": 0.53, "tensor": [[0.67, 0, -0.06], [0, 0.57, 0], [-0.1, 0, 0.36]]}, {"site": "Cl", "mean": -1.33, "tensor": [[-1.59, 0, -0.21], [0, -1.46, 0], [-0.21, 0, -0.95]]}], "infrared_active_frequencies_cm-1": [35, 70, 112, 125, 155, 193, 200, 266, 287, 288, 327, 362, 368, 396, 406, 464, 472, 602, 755, 761, 766, 827, 839, 3650, 3651, 3678, 3682], "permittivity_that_each_adds": [0.05, 0.08, 0.94, 2.09, 0.39, 0.74, 0.31, 0.76, 0.0, 0.49, 0.16, 0.14, 0.0, 0.06, 0.01, 0.03, 0.0, 0.42, 0.17, 0.0, 0.0, 0.02, 0.0, 0.01, 0.0, 0.01, 0.0], "other_optical_frequencies_cm-1": [43, 98, 100, 103, 106, 112, 125, 139, 142, 156, 158, 167, 196, 230, 265, 320, 320, 320, 324, 329, 381, 382, 385, 386, 423, 424, 446, 449, 603, 626, 628, 750, 755, 765, 769, 772, 850, 851, 3649, 3654, 3680, 3700], "highest_polar_longitudinal_frequency_cm-1": 3706}, "structure": {"cell": {"a": 12.559, "b": 3.53, "c": 6.11}, "sites": [["Yb", "4c", 0.0546, 0.25, 0.2515], ["O", "4c", 0.0453, 0.25, 0.8678], ["O", "4c", 0.4185, 0.25, 1.0014], ["H", "4c", 0.1165, 0.25, 0.8063], ["H", "4c", 0.3453, 0.25, 0.0515], ["Cl", "4c", 0.2869, 0.25, 0.6054]], "relaxed_in": "r²SCAN+rVV10", "starting_structure": "a calculated one from the Materials Project"}, "ground_state": {"method": "r²SCAN+rVV10", "program": "dft", "energy_above_hull_meV_per_atom": 0, "magnetic_order": "antiferromagnetic"}, "notes_on_the_results": {"notes": ["Light that passes straight through the layers has indices of 1.780 and 1.839, which differ by 0.059.", "For a field straight across the layers the static permittivity is 7.26. Of the 6.88 that the ions add to the mean permittivity, 2.09 comes from the vibration at 125 cm⁻¹ (kinetic energy 84% Cl and 16% Yb), 0.94 from that at 112 cm⁻¹ (84% Cl and 13% Yb) and 0.76 from that at 266 cm⁻¹ (84% O and 11% Yb). The polar vibrations' mean frequency, weighted by what each adds and taken over inverse squares, is 154 cm⁻¹. That leaves out those under 70 cm⁻¹, which together add only 0.05.", "The lowest optical vibration's kinetic energy is 83% Yb and 13% O, and the highest one's 94% H.", "Where the gap without exact exchange is narrow or closed, as it is here, HSE06's electronic permittivity can be far off.", "The structure's symmetry forbids piezoelectricity.", "For comparison, the crystal was relaxed again and calculated wholly in PBEsol, with a U of 5.4 eV on Yb, without dispersion forces. Its volume there is 0.9% smaller. Its gap on the k-mesh is then 1.13 eV. That gives a mean electronic permittivity of 3.83 and a static one of 11.3, with the lowest vibration at 35 cm⁻¹. That relaxation, and any run in PBEsol with phonons or Berry phases, count in this record's times, but not in its values."]}, "run_times": {"this_property": ["r²SCAN+rVV10 finite-difference Γ-point phonons with their ground state (24 atoms, 162 k-points, spin-polarised): 2.4 h on 16 vCPUs (Intel Xeon).", "r²SCAN+rVV10 single point with Berry-phase polarisation, 25 runs (24 atoms, 198 k-points, spin-polarised): 4.2 to 9.8 min each on 16 vCPUs (Intel Xeon), summing to 2.7 h.", "HSE06 single point (24 atoms, 30 k-points, spin-polarised): 8.5 min on 16 vCPUs (Intel Xeon).", "HSE06 DFPT permittivity and Born charges with their ground state (24 atoms, 30 k-points, spin-polarised): 25 min on 32 vCPUs (AMD EPYC).", "PBEsol+U single point, 4 runs (24 atoms, spin-polarised): from 26 s (24 k-points, light settings) to 4.0 min (36 k-points) on 4 vCPUs (Intel Xeon), summing to 6.1 min.", "PBEsol+U search for the lowest filling of the orbitals, 2 runs (24 atoms, 8 k-points, spin-polarised, light settings): 25 to 92 s each on 4 vCPUs (Intel Xeon).", "PBEsol+U relaxation, 2 runs (24 atoms, spin-polarised): 3.6 min (162 k-points, 2 steps) and 4.5 min (36 k-points, 11 steps) on 16 vCPUs (Intel Xeon).", "PBEsol+U single point with band energies, 2 runs (24 atoms, 162 k-points, spin-polarised): 58 s (bands at 8 k-points) and 88 s (bands at 70 k-points) on 16 vCPUs (Intel Xeon).", "PBEsol+U DFPT Γ-point phonons, permittivity and Born charges with their ground state (24 atoms, 80 k-points, 320-point k-mesh for the field's response in a reduced basis, spin-polarised): 75 min on 16 vCPUs (Intel Xeon).", "Together these used 121 vCPU-hours."]}}